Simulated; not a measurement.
{"formula": "BaMg6Au3", "space_group": "P2_1/m", "property": "Bader charges", "method": {"name": "r²SCAN, with Bader's analysis of the density", "program": "our DFT code", "known_error": "In our tests on over 100 crystals, our DFT code's and VASP's mean charges of an element differed by 0.01 e in the median, and by about 0.3 e at most, in perchlorates, where our DFT code's match a calculation with all the electrons."}, "notes": ["Sites are numbered by element in the order of the structure's list, and are given only where an element's atoms differ by 0.05 e or more.", "A Bader charge is not an oxidation state: in a salt it's usually smaller, and in an alloy it also counts how the atoms share the space.", "Our own script averages the atoms' charges, and gives any maximum of the density on a bond between two like atoms of a non-metal or metalloid to those atoms.", "Electrons between the atoms, as in an electride, count as an atom's unless the density has a maximum there.", "The values leave out spin–orbit coupling."], "structure": {"cell": {"a": 9.949, "b": 4.388, "c": 10.858, "beta": 97.44}, "sites": [["Ba", "2e", 0.0761, 0.25, 0.2097], ["Mg", "2e", 0.0921, 0.25, 0.5755], ["Mg", "2e", 0.3748, 0.25, 0.4816], ["Mg", "2e", 0.4446, 0.25, 0.9047], ["Mg", "2e", 0.6217, 0.25, 0.7079], ["Mg", "2e", 0.6756, 0.25, 0.2953], ["Mg", "2e", 0.7393, 0.25, 0.0091], ["Au", "2e", 0.1844, 0.25, 0.8274], ["Au", "2e", 0.4101, 0.25, 0.1506], ["Au", "2e", 0.8038, 0.25, 0.5386]], "relaxed_in": "r²SCAN", "starting_structure": "a calculated one from the Alexandria database"}, "values": {"mean_charges_e": {"Ba": 1.21, "Mg": 1.32, "Au": -3.04}, "charges_of_unlike_sites_e": {"Mg1": 1.47, "Mg2": 1.01, "Mg3": 1.5, "Mg4": 1.26, "Mg5": 1.46, "Mg6": 1.21, "Au1": -2.48, "Au2": -3.28, "Au3": -3.35}, "mean_basin_volumes_Å3": {"Ba": 30.2, "Mg": 9.9, "Au": 48.4}}, "ground_state": {"method": "r²SCAN", "program": "our DFT code", "energy_above_hull_meV_per_atom": 58, "magnetic_order": "none"}, "run_times": {"this_property": ["Our DFT code, r²SCAN single point with Bader charges (20 atoms, 180 k-points): 45 s on 16 vCPUs (Intel Xeon)."]}}